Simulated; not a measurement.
{"formula": "Al(OH)2Br·2H2O", "space_group": "C2/c", "property": "Seebeck coefficient against doping and temperature", "of": {"carriers": "electrons"}, "method": {"name": "Boltzmann equation at a constant relaxation time, on r²SCAN's bands with spin–orbit coupling and without rVV10", "program": "The DFT code and BoltzTraP2 26.3.1", "known_error": "In our only tests with gaps over 1 eV in r²SCAN, on three oxides and TiCoSb, whose gaps reach 2.2 eV, it fell short of all 14 measured coefficients, typically by a third."}, "notes": ["BoltzTraP2 interpolated the bands from 133 k-points that symmetry leaves distinct, and misses further points near the edges by about 1 meV.", "Each mass is that of one parabolic band with as many electrons and the same conductivity or Seebeck coefficient.", "The values without an axis are for grains of all orientations side by side. In so low a symmetry the axes are the conductivity's principal ones, which are found anew at each doping and temperature.", "While one sign of carrier conducts, the coefficient depends on how the relaxation time changes with energy, and not on its length. The second set of values has scattering in proportion to the density of states, which in doped crystals missed measurements by more, nearly always falling short, and sometimes had the wrong sign.", "The highest power factor is sought among the dopings of 10¹⁷ to 10²¹ per cm³ that give the coefficient the carriers' own sign, and leave the Fermi level within 0.5 eV of the gap.", "Doping only moves the Fermi level in the static crystal's bands, which is crude at 10²¹ per cm³. Phonon drag and polarons are left out, and whether the crystal can be so doped or so heated isn't calculated.", "The remaining notes are on the crystal's structure and ground state.", "The gap in r²SCAN+rVV10 is typically 20 to 30% too narrow, by our tests."], "caution": "Some of these results are doubtful; see the notes after them.", "structure": {"cell": {"a": 9.068, "b": 13.168, "c": 5.142, "beta": 122.93}, "sites": [["Al", "4e", 0, 0.0502, 0.25], ["O", "8f", 0.1312, 0.0403, 0.6764], ["O", "8f", 0.1448, 0.1639, 0.2708], ["H", "8f", 0.0902, 0.2162, 0.1094], ["H", "8f", 0.2386, 0.0741, 0.8271], ["H", "8f", 0.2576, 0.1493, 0.2962], ["Br", "4e", 0, 0.6553, 0.25]], "relaxed_in": "r²SCAN+rVV10", "starting_structure": "a measured one from the Crystallography Open Database"}, "values": {"net_doping_per_cm3": [1e+18, 1e+19, 1e+20, 1e+21], "seebeck_coefficient_microvolt_per_K": {"300 K": [-388, -199, -61, null], "600 K": [-478, -283, -113, null], "900 K": [-532, -335, -154, null]}, "seebeck_coefficient_with_scattering_by_density_of_states_microvolt_per_K": {"300 K": [-339, -157, -39, null], "600 K": [-429, -236, -78, null], "900 K": [-481, -286, -111, null]}, "seebeck_coefficient_by_axis_microvolt_per_K": {"best conducting": {"300 K": [-388, -199, -61, null], "600 K": [-478, -283, -114, null], "900 K": [-532, -336, -155, null]}, "second": {"300 K": [-388, -199, -61, null], "600 K": [-478, -283, -113, null], "900 K": [-532, -335, -154, null]}, "third": {"300 K": [-388, -199, -61, null], "600 K": [-478, -283, -113, null], "900 K": [-532, -335, -154, null]}}, "conductivity_over_relaxation_time_1e18_per_ohm_m_s": {"300 K": [0.063, 0.63, 6.0, null], "600 K": [0.061, 0.61, 5.9, null], "900 K": [0.059, 0.59, 5.7, null]}, "conductivity_over_relaxation_time_by_axis_1e18_per_ohm_m_s": {"best conducting": {"300 K": [0.067, 0.66, 6.3, null], "600 K": [0.065, 0.65, 6.2, null], "900 K": [0.063, 0.63, 6.1, null]}, "second": {"300 K": [0.062, 0.62, 5.9, null], "600 K": [0.061, 0.6, 5.8, null], "900 K": [0.059, 0.59, 5.7, null]}, "third": {"300 K": [0.06, 0.59, 5.6, null], "600 K": [0.058, 0.58, 5.6, null], "900 K": [0.056, 0.56, 5.4, null]}}, "fermi_level_above_the_conduction_band_bottom_eV": {"300 K": [-0.05, 0.02, 0.17, null], "600 K": [-0.16, -0.03, 0.16, null], "900 K": [-0.29, -0.1, 0.13, null]}, "conductivity_mass_in_electron_masses": {"300 K": [0.45, 0.45, 0.47, null], "600 K": [0.46, 0.46, 0.48, null], "900 K": [0.47, 0.48, 0.49, null]}, "seebeck_mass_in_electron_masses": {"300 K": [0.44, 0.44, 0.45, null], "600 K": [0.44, 0.45, 0.45, null], "900 K": [0.45, 0.45, 0.46, null]}, "highest_power_factor_over_relaxation_time_1e10_W_per_m_K2_s": {"300 K": 2.8, "600 K": 7.6, "900 K": 14}, "doping_at_that_power_factor_per_cm3": {"300 K": 3e+19, "600 K": 7e+19, "900 K": 1e+20}, "seebeck_coefficient_at_that_power_factor_microvolt_per_K": {"300 K": -130, "600 K": -132, "900 K": -136}, "gap_of_these_bands_eV": 5.44}, "ground_state": {"method": "r²SCAN+rVV10", "program": "dft", "energy_above_hull_meV_per_atom": 3, "magnetic_order": "none"}, "notes_on_the_results": {"notes": ["The bands have a gap of 5.44 eV, against a gap of 5.55 eV without spin–orbit coupling. Without spin–orbit coupling the ground state has a narrower gap, of 5.44 eV, but these bands' own was kept.", "Within 0.3 eV of their bottom, the conduction bands have minima at Γ (one valley).", "A null Seebeck coefficient at one doping is where the Fermi level would lie over 0.5 eV beyond the gap, which wasn't calculated."]}, "run_times": {"this_property": ["r²SCAN single point (24 atoms, 45 k-points): 7 s on 4 vCPUs (AMD EPYC).", "r²SCAN single point (24 atoms, 160 k-points): 6 s on 16 vCPUs (AMD EPYC).", "r²SCAN single point with band energies (24 atoms, 45 k-points, bands at 94 k-points): 7 s on 16 vCPUs (AMD EPYC).", "r²SCAN single point with band energies, 2 runs (24 atoms, 45 k-points): 9 s (bands at 15 k-points) and 9 s (bands at 17 k-points) on 4 vCPUs (AMD EPYC).", "r²SCAN+SOC single point with band energies, 3 runs (24 atoms, 45 k-points): from 13 s (bands at 40 k-points) to 23 s (bands at 53 k-points) on 16 vCPUs (Intel Xeon), summing to 54 s.", "BoltzTraP2, band interpolation and Boltzmann transport (24 atoms, 12 bands, 133 irreducible k-points): 7 s on 4 vCPUs (AMD EPYC).", "BoltzTraP2, band interpolation and search for valleys (24 atoms, 12 bands, 133 irreducible k-points): 4 s on 4 vCPUs (AMD EPYC).", "Together these used 20 vCPU-minutes."]}}